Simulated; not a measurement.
{"formula": "La2Si2O7", "space_group": "P2_1/c", "property": "relaxed structure and formation energy", "method": {"name": "r²SCAN", "program": "dft", "known_error": "On oxides and halides in our tests, it missed measured formation enthalpies by 0.07 eV per atom and volumes by 1% on average. Its competing phases and elements may have used one too. Put on one zero, their energies agreed within 0.13 meV per atom in nine of ten, but about one magnetic run in fifty ended in another state."}, "notes": ["A learned potential took the relaxation's first steps, and DFT finished it. No distortion of lower symmetry was looked for, except any that an order of spins or orbitals brings, so the crystal may be unstable against one.", "The hull is built from a list of measured and predicted phases of these elements, in the same method. Most of those were relaxed by a learned potential and then loosely by DFT, which in a few left the potential's cell as it was.", "A label such as La1 counts that element's sites, in the structure's order.", "The formation energy is relative to double hcp La, diamond Si and O₂ molecules.", "The relaxed crystal is itself among the listed phases, one from the Materials Project.", "The gap in r²SCAN is typically 20 to 30% too narrow, by our tests."], "structure": {"cell": {"a": 5.444, "b": 8.794, "c": 14.23, "beta": 112.09}, "sites": [["La", "4e", 0.0201, 0.189, 0.2673], ["La", "4e", 0.346, 0.1097, 0.5891], ["Si", "4e", 0.2945, 0.7431, 0.028], ["Si", "4e", 0.4113, 0.5094, 0.6795], ["O", "4e", 0.0754, 0.6529, 0.0598], ["O", "4e", 0.2277, 0.7339, 0.9077], ["O", "4e", 0.2462, 0.5856, 0.7417], ["O", "4e", 0.2738, 0.035, 0.7538], ["O", "4e", 0.3345, 0.1683, 0.1734], ["O", "4e", 0.3315, 0.5821, 0.5668], ["O", "4e", 0.4294, 0.1445, 0.4208]], "relaxed_in": "r²SCAN", "before_relaxation": {"source": "a calculated one from the Materials Project", "space_group": "P2_1/c", "cell": {"a": 5.453, "b": 8.775, "c": 14.233, "beta": 112.2}, "sites": [["La", "4e", 0.02, 0.191, 0.2678], ["La", "4e", 0.3461, 0.1084, 0.589], ["Si", "4e", 0.2965, 0.7454, 0.0272], ["Si", "4e", 0.4102, 0.5067, 0.6798], ["O", "4e", 0.0753, 0.6547, 0.0575], ["O", "4e", 0.2349, 0.7376, 0.9072], ["O", "4e", 0.2459, 0.5848, 0.7416], ["O", "4e", 0.2747, 0.0306, 0.7528], ["O", "4e", 0.3283, 0.1707, 0.1733], ["O", "4e", 0.334, 0.58, 0.5673], ["O", "4e", 0.4285, 0.1453, 0.4209]]}}, "values": {"formation_energy_eV_per_atom": -3.485, "energy_above_hull_meV_per_atom": 5, "cohesive_energy_eV_per_atom": 6.86, "band_gap_eV": 5.54, "gap_is_direct": true, "least_direct_gap_eV": 5.54, "density_g_per_cm3": 4.69, "volume_Å3_per_atom": 14.35, "magnetic_order": "none", "dimensions_of_bonding": 3, "is_polar": false, "nearest_neighbours_Å": {"Si–O": 1.61, "La–O": 2.3}, "neighbours": {"La1": "8 O at 2.43 to 2.83 Å [1 more O at 3.46 Å]", "La2": "8 O at 2.30 to 2.69 Å [1 more O at 3.32 Å]", "Si1 and Si2": "4 O at 1.61 to 1.65 Å [SiO₄ tetrahedron, angles 104 to 112°]", "O1, O3, O4 and O7": "1 Si at 1.62 to 1.65 Å and 3 La at 2.43 to 2.83 Å", "O2 and O5": "1 Si at 1.61 Å and 2 La at 2.30 to 2.55 Å", "O6": "2 Si at 1.62 and 1.63 Å (131° apart)"}, "shortest_distances_of_other_pairs_Å": {"Si–Si": 2.96, "La–Si": 3.18}, "lowest_mixture_of_other_formulas": [{"formula": "La2SiO5", "space_group": "P2_1/c", "share_of_atoms": 0.727, "formation_energy_eV_per_atom": -3.604, "structure_is_from": "the Materials Project"}, {"formula": "SiO2", "space_group": "P3_221", "share_of_atoms": 0.273, "formation_energy_eV_per_atom": -3.021, "structure_is_from": "the Materials Project"}], "energy_above_that_mixture_meV_per_atom": -41}, "measured": ["Measured: density 4.85 g/cm³ (monoclinic).", "Measured on La2Si2O7 (P-1): volume 13.17 Å³/atom (diffraction)."], "notes_on_the_results": {"notes": ["Through its 8 O, La1 shares edges with 7 La and 1 Si, and corners with 6 Si. Through its 8 O, La2 shares edges with 7 La and 3 Si, and corners with 2 Si. Through its 4 O, each Si shares edges with 2 La, and corners with 4 La and 1 Si (Si–O–Si 131°).", "The crystal lies 5 meV per atom above another structure of this formula, in space group P4_1. That structure has a formation energy of −3.490 eV per atom and 13.3 Å³ per atom, and is listed with 88 atoms in its primitive cell. On its own mesh of k-points, that structure's gap is 5.4 eV in r²SCAN. The Materials Project or the COD lists a sample in that space group.", "No moments survive from a start with parallel spins.", "The band gap is direct, at Γ."]}, "run_times": {"relaxation_and_ground_state": ["The learned potential PET-MAD, first guess at the structure, which DFT may not use (44 atoms): 14 s on 4 vCPUs (AMD EPYC).", "r²SCAN single point, 2 runs (44 atoms): 15 s (20 k-points, spin-polarised) and 16 s (60 k-points) on 16 vCPUs (AMD EPYC).", "r²SCAN relaxation (44 atoms, 20 k-points, 6 steps): 16 s on 16 vCPUs (AMD EPYC).", "r²SCAN single point with band energies, 3 runs (44 atoms, 20 k-points): from 10 s (bands at 10 k-points) to 31 s (bands at 53 k-points) on 16 vCPUs (AMD EPYC), summing to 53 s.", "Together these used 28 vCPU-minutes."]}}